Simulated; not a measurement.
{"formula": "ScPdZn2", "space_group": "Fm-3m", "property": "optical response and colour of a metal", "method": {"name": "r²SCAN", "program": "dft", "known_error": "In our tests on 21 metals, its reflectance near 633 nm missed the measured one by 4 percentage points in the median, but by 19 to 28 in copper, TiN and AuAl₂, and in an earlier test by 38 in VN."}, "notes": ["The spectrum is that of independent particles, without local fields or spin–orbit coupling. The free electrons' damping isn't calculated, but taken as 0.1 eV. The transitions between bands are smeared by 0.1 eV, and their lifetimes, which would smooth peaks and dips, are left out.", "A reflectance is a flat surface's at normal incidence, and the colour is that of its mirror reflection in daylight. They and ε are means over polarisations. The film is free-standing and has that mean ε, and the sunlight is AM1.5G. The sphere is far smaller than the wavelength, and a value for a range is a mean over photon energy.", "The lowest plasmon is taken as the first energy at which ε₁ rises through zero with an ε₂ under 2, or under 5 if that zero is sharp. The strongest peak of energy loss can lie far higher. Over 8 eV ε₁ often grazes zero, so the plasmon can be many eV wide, and another zero could have counted. Its energy hasn't been tested against measurement."], "values": {"unscreened_plasma_energy_of_free_electrons_eV": 5.3, "lowest_plasmon_eV": 12.79, "interband_onset_eV": null, "reflectance_percent": {"450 nm": 36, "550 nm": 50, "633 nm": 63, "650 nm": 62}, "permittivity_at_633_nm": {"ε1": -8.5, "ε2": 15}, "interband_ε2": {"0.5 eV": 15, "0.75 eV": 17, "1 eV": 20, "1.25 eV": 18, "1.5 eV": 21, "2 eV": 13, "3 eV": 7.2, "5 eV": 9.9}, "plasmonic_quality_−ε1/ε2_at_633_nm": 0.56, "colour_CIELAB": {"L*": 77, "a*": 7, "b*": 17, "C*": 18}, "sunlight_absorbed_by_an_opaque_piece_percent": 43, "daylight_through_a_10_nm_film_percent": 41, "absorption_of_a_small_sphere_in_water_um2_per_um3": {"400 to 700 nm": 25, "700 to 1350 nm": 6.7}, "mean_interband_ε2_from_800_to_2500_nm": 18}, "structure": {"cell": {"a": 6.276}, "sites": [["Sc", "4a", 0, 0, 0], ["Pd", "4b", 0.5, 0.5, 0.5], ["Zn", "8c", 0.25, 0.25, 0.25]], "relaxed_in": "r²SCAN", "starting_structure": "a calculated one from the Open Quantum Materials Database"}, "ground_state": {"method": "r²SCAN", "program": "dft", "energy_above_hull_meV_per_atom": 32, "magnetic_order": "none"}, "notes_on_the_results": {"notes": ["The mean ε₁ first rises through zero at 2.57 eV, but with an ε₂ of 7.7 that is too damped to count as a plasmon. The lowest zero that is sharp, or has little loss, is the plasmon at 12.79 eV.", "Up to 8 eV, the mean ε₂ of the transitions between bands has local peaks of 22 at 1.6 eV, 12 at 4.0 eV and 12 at 4.8 eV. It is already over 1 at 0.3 eV, the lowest energy that is looked at, so no onset is given. A clear window, in which it stays under 1 just above the plasmon, is looked for only where the plasmon lies under 5 eV.", "Between 0.5 and 5 eV, a small sphere of it in water absorbs with its most prominent peak at 3.04 eV, where its cross-section for each volume is 35 μm² per μm³ and ε is 0.66 + 6.7i. By 5 eV that cross-section has risen further, to 47. The sphere's plasmon needs ε₁ near −3.5 and a small ε₂.", "The remaining notes are on the crystal's structure and ground state.", "The crystal's relaxation began in space group I4/mmm with 4 atoms in the primitive cell, and ended within 0.03 Å of the higher symmetry of space group Fm-3m."]}, "run_times": {"this_property": ["r²SCAN single point with independent-particle optics (4 atoms, 10×10×10 k-mesh, 30 empty bands, k·p interpolation between the k-points): 8.2 min on 4 vCPUs (Intel Xeon)."]}}